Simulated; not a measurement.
{"fragment": "CH3C(CH3)OH", "formula": "C3H7O", "face": "Co(0001)", "about": "Part of a network of reactions for the thermal atomic layer deposition of Co on itself. The slab was cut from the crystal at rev-vdW-DF2's lattice (a = 2.478, c = 4.003 Å), and is 6.0 Å thick, with its lowest 50% of atoms held. It's a magnet in rev-vdW-DF2, with up to 1.7 μB on an atom, and the learned potentials that proposed its structures take no spin. In rev-vdW-DF2's tests of this slab with Cl, CO and an adatom, a finer k-mesh than the energies' moved an energy of adsorption by up to 0.02 eV (1.2%), a wider cell (where the site was the same) by 0.01 eV (0.7%), and more held layers by 0.02 eV (0.9%), where the percentages are of those energies' mean size. r²SCAN+rVV10 makes the clean slab a stronger magnet than rev-vdW-DF2 does (1.80 μB an atom against 1.67), and can stand apart on it: counted from CH₄ and H₂, it puts a C atom 0.67 eV higher, against at most 0.13 on the pure metals without spin.", "method": "Plane-wave PAW DFT. rev-vdW-DF2 made the structures and vibrations, from starts that learned potentials proposed, and r²SCAN+rVV10, optB88-vdW and RPBE are single points on those structures. optB88-vdW is close kin to rev-vdW-DF2, so their agreement shows little, and RPBE has no dispersion, so it binds large fragments too weakly. A star marks what is adsorbed. Each fragment is alone in its cell on a clean face, where a film that grows is crowded and rough. Energies are electronic, with no zero-point energy unless they say so. The slab is Co64, with its lowest 32 atoms held, in a cell of 0.85 nm² by 22.5 Å, with a dipole correction. Its k-mesh is 2×2 shifted for structures and 3×3 shifted for energies, which are extrapolated from a Gaussian smearing of 0.2 eV. Each energy had a search for lower electronic states. rev-vdW-DF2's also tested for a magnet, and the other methods have spin only where it found one. Free molecules and solids were relaxed in rev-vdW-DF2 too, in cells and meshes of their own, and each method has one cutoff for them and the slab. Atoms count as bonded within 1.22 times the sum of their covalent radii plus 0.1 Å, and hollows of different stacking aren't told apart. Wavenumbers are with the slab held still, so by the reduced mass the stretch of a bond to one of its atoms is too low, by up to about half where that atom is much the lighter.", "search": "The learned potential PET-MAD relaxed 112 starts, which were made by docking it at random sites. It then tried 64 changes to the lowest. Another learned potential relaxed 144 more starts. DFT relaxed 2 of the proposed structures.", "known_errors": ["Against 9 binding energies of H, O and small molecules on Ru, Rh and Ir, derived from measurements, the mean absolute error was 0.33 eV (29% of the mean size) in rev-vdW-DF2, 0.49 (43%) in r²SCAN+rVV10, 0.33 (29%) in optB88-vdW and 0.29 (25%) in RPBE. In rev-vdW-DF2, all of them were too strong. RPBE's error is mostly that of NH₃ and two alkanes, which it binds too weakly or not at all. In rev-vdW-DF2, 7 differences between them of over 0.2 eV (0.61 on average) were 25% off, and 100% had the right sign. So rev-vdW-DF2 missed our pass mark (0.2 eV and 25%, with differences under 50% off and 85% right in sign). Trends between faces are barely tested. No measured case had a halogen, a precursor or a large ligand, or was on Mo or a compound.", "A random 75 early fragments were searched again, about three times as hard and from another seed. In rev-vdW-DF2 that found a state over 0.1 eV lower (3% of a mean formation energy) in 6 of them, by at most 0.8 eV. The larger ones among them had had about 50 to 65 starts on PET-MAD, where later ones have 112."], "first_starts_that_became_something_else_on_PET-MAD": {"CH3C(CH2)OH* + H*": 3, "CH2C(CH2)OH* + 2 H*": 1}, "formation_energy_eV": {"reaction": "3 CH4(g) + H2O(g) → CH3C(CH3)OH* + 3.5 H2(g)", "rev-vdW-DF2": 2.22, "r²SCAN+rVV10": 2.47, "optB88-vdW": 2.16, "RPBE": 3.83, "range": "1.67 eV, 63% of their mean size (0.31 eV without RPBE)", "signs": "agree"}, "in_rev-vdW-DF2": {"bonded": "C to 1 Co; O to 1 Co", "bonds_to_the_slab_Å": {"C5–Co(s)": [2.02], "O10–Co(s)": [2.1]}, "own_bonds_Å": {"C1–C5": 1.52, "C5–C6": 1.52, "C5–O10": 1.49}, "bader_charge_e": -0.22, "bader_charges_e": {"C1": 0.0, "C5": 0.21, "C6": 0.02, "O10": -1.02}, "work_function_eV": {"clean": 5.21, "with_it": 4.38}, "d_band_centre_of_the_bonded_atoms_when_clean_eV": -1.39, "moment_of_the_cell_μB": {"clean": 106.89, "with_it": 106.01}, "largest_move_of_a_slab_atom_Å": 0.14, "wavenumbers_cm-1": "65 91 101 200 210 252 270 311 383 410 492 519 704 880 904 957 1034 1056 1111 1243 1338 1350 1381 1409 1423 1428 2829 2873 2899 2952 2994 3007 3526", "poses_and_their_eV_above_it_on_the_structures_mesh": [["C to 1 Co; O to 1 Co", 0.0], ["C to 1 Co; O to 1 Co", 0.1]], "structure_Å": "C1 0.00 0.00 2.94; H2 0.42 -1.02 2.94; H3 0.78 0.68 2.57; H4 -0.24 0.28 3.99; C5 -1.26 0.05 2.10; C6 -2.36 -0.79 2.72; H7 -2.51 -0.50 3.77; H8 -2.11 -1.86 2.67; H9 -3.34 -0.66 2.21; O10 -1.80 1.44 2.13; H11 -1.07 2.06 2.32; Co(s) -0.91 -0.36 0.14; Co(s) -2.14 1.79 0.08"}, "run_times": ["a search for a fragment's poses with the learned potential PET-MAD (75 atoms): 425 s on 16 vCPUs (AMD EPYC).", "relaxations with a learned potential, and not DFT (75 atoms): 24 s on one shared H100.", "rev-vdW-DF2 relaxation of a slab, 3 runs (64 to 75 atoms): 82 to 571 s each on 16 vCPUs (AMD EPYC, Intel Xeon).", "rev-vdW-DF2 single point on a slab, with a search for lower electronic states, 3 runs (64 to 75 atoms): 138 to 294 s each on 16 vCPUs (Intel Xeon).", "r²SCAN+rVV10 single point on a slab, with a search for lower electronic states, 2 runs (64 to 75 atoms): 241 to 971 s each on 16 vCPUs (AMD EPYC, Intel Xeon).", "optB88-vdW single point on a slab, with a search for lower electronic states, 2 runs (64 to 75 atoms): 277 to 323 s each on 16 vCPUs (Intel Xeon).", "RPBE single point on a slab, with a search for lower electronic states, 2 runs (64 to 75 atoms): 124 to 128 s each on 16 vCPUs (AMD EPYC).", "rev-vdW-DF2 force constants of an adsorbate by finite differences in the DFT code, 2 runs (75 atoms): 608 to 1,234 s each on 16 vCPUs (AMD EPYC)."]}